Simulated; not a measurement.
{"formula": "LaCo8P5", "space_group": "Pmmn", "property": "magnetic ground state among collinear orders", "method": {"name": "r²SCAN", "program": "dft", "known_error": "On metals of V to Ni other than oxides and halides in our tests, it told rightly whether a magnet has a net moment or is an antiferromagnet in 82 of 96, made strong magnets' net moments 14% too large on average, and gave moments to 13 of 22 that have no magnetic order. Its competing phases and elements may have used one too. Put on one zero, their energies agreed within 0.13 meV per atom in nine of ten, but about one magnetic run in fifty ended in another state."}, "notes": ["The moments are spins alone, and a site's is that within a sphere whose radius is about 0.4 of its atom's shortest bond.", "A label such as Co1 counts that element's sites, in the structure's order.", "r²SCAN puts the magnetic metals Cr, Fe and Co too low in energy beside many of their compounds, so one that has been made can seem unstable, most of all where that element is among its competing phases.", "r²SCAN can give a metal moments that are too large, or that the real one lacks, and can choose the wrong order."], "caution": "Some of these results are doubtful; see the notes after them.", "structure": {"origin_choice": 2, "cell": {"a": 3.585, "b": 10.375, "c": 9.219}, "sites": [["La", "2a", 0.25, 0.25, 0.1756], ["Co", "2a", 0.25, 0.25, 0.8437], ["Co", "2b", 0.25, 0.75, 0.5438], ["Co", "4e", 0.25, 0.0064, 0.8901], ["Co", "4e", 0.25, 0.0817, 0.4812], ["Co", "4e", 0.25, 0.6048, 0.3029], ["P", "2a", 0.25, 0.25, 0.6107], ["P", "4e", 0.25, 0.5592, 0.6607], ["P", "4e", 0.25, 0.6306, 0.0672]], "relaxed_in": "r²SCAN", "starting_structure": "a measured one from the Crystallography Open Database"}, "values": {"magnetic_order": "antiferromagnetic", "kind_of_order_is_decided_in_this_method": true, "net_moment_μB_per_formula_unit": 0.0, "site_moments_μB": {"Co1": [0.62, -0.62], "Co2": [0.48, -0.48], "Co3": [0.76, -0.76], "Co4": [0.32, -0.32], "Co5": [1.34, -1.34]}, "list_of_orders": [{"order": "the ground state's order (spins opposed in none of the Co1–Co3 pairs at 2.56 Å, none of the Co3–Co3 pairs at 2.72 Å, none of the Co5–Co5 pairs at 3.04 Å and all of the Co2–Co3 pairs at 4.17 Å)", "energy_meV_per_magnetic_atom": -3.4}, {"order": "parallel spins", "energy_meV_per_magnetic_atom": 0}, {"order": "spins opposed in none of the Co3–Co3 pairs at 2.72 Å and all of the Co5–Co5 pairs at 3.04 Å (0.8 to 1.3 μB on only 2/3 of the Co)", "energy_meV_per_magnetic_atom": 4.2}, {"order": "spins opposed in all of the Co1–Co3 pairs at 2.56 Å, half of the Co3–Co3 pairs at 2.72 Å, none of the Co5–Co5 pairs at 3.04 Å and all of the Co2–Co3 pairs at 4.17 Å (0.2 to 1.3 μB on Co)", "energy_meV_per_magnetic_atom": 35}]}, "ground_state": {"method": "r²SCAN", "program": "dft", "energy_above_hull_meV_per_atom": 13}, "notes_on_the_results": {"notes": ["By their coarse meshes of k-points, the list's energies can be several meV off.", "Spins are parallel out to 4.41 Å, and opposed in all of the Co5–Co5 pairs at 4.60 Å and in none at 4.68 Å. That leaves out the Co atoms with smaller moments.", "This is the lowest state found from 67 collinear starts. The list's distances and energies, per magnetic atom, are from rougher runs with fewer k-points, on the structure relaxed from parallel spins. With the two compared states relaxed and with the full k-points, this state lies 5.7 meV per magnetic atom below parallel spins. The list leaves out further states, from +10.3 up. The atoms that count as magnetic here are 5/8 of the Co."]}}